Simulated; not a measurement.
{"formula": "Sr4PdTl3", "space_group": "P4/mmm", "property": "vacancy", "of": {"defect": "Tl vacancy", "site": ["Tl", "2h", 0.5, 0.5, 0.239], "charge": 0}, "method": {"name": "r²SCAN supercell, relaxed in a fixed cell", "program": "dft", "known_error": "In 25 pure metals the vacancy's energy was 0.3 eV from the measured one on average and up to 1.1 eV off; no alloy or metallic compound was checked, and of magnetic compounds only two oxides, whose O vacancies were 0.3 and 0.9 eV too high."}, "notes": ["It is in an antiferromagnetic supercell of 64 atoms that repeats every 11.2 Å.", "In the compound the chemical potential of Tl is at most its element's, and wherever it is lower, the vacancy costs less by as much.", "An element's sites are numbered in the order in which the structure lists them.", "The values leave out spin–orbit coupling."], "caution": "The crystal's structure or ground state is in some doubt; see the notes after the results.", "structure": {"cell": {"a": 3.97, "c": 16.024}, "sites": [["Sr", "2g", 0, 0, 0.1108], ["Sr", "2g", 0, 0, 0.3703], ["Pd", "1c", 0.5, 0.5, 0], ["Tl", "1d", 0.5, 0.5, 0.5], ["Tl", "2h", 0.5, 0.5, 0.239]], "relaxed_in": "r²SCAN", "starting_structure": "a calculated one from the Alexandria database"}, "values": {"formation_energy_with_its_atom_put_in_its_element_eV": 0.94, "the_same_with_no_atom_moved_eV": 0.97, "element_as": "hcp Tl (space group P6_3/mmc)", "change_of_net_moment_muB": 1.7}, "ground_state": {"method": "r²SCAN", "program": "dft", "energy_above_hull_meV_per_atom": 38, "magnetic_order": "antiferromagnetic"}, "notes_on_the_results": {"notes": ["Of the sites that DFT relaxed, the cheapest is Tl2.", "Relaxing moves the nearest atoms: 8 Sr by 0.01 Å inwards on average; 1 Pd by 0.04 Å outwards; 4 Tl by 0.02 Å outwards.", "A learned potential (PET-OMat) gave DFT its first guesses, and found no other low minimum by pushing the atoms around this vacancy. Also relaxed: Tl1, 0.18 eV higher (its largest move is Tl's 0.07 Å). That comparison is only on the relaxation's coarser k-points.", "The remaining notes are on the crystal's structure and ground state.", "Only some starts reach its moments, and DFT often gives such a metal moments that the real one lacks, so this one's may not be real."]}, "run_times": {"this_property": ["The learned potential PET-OMat, relaxations of a supercell with a vacancy (63 atoms, 2 defect positions): 70 s on 16 vCPUs (AMD EPYC).", "r²SCAN relaxation in a fixed cell, 3 runs (12 k-points, spin-polarised): from 1.7 min (63 atoms, 3 steps) to 6.8 min (63 atoms, 4 steps) on 16 vCPUs, summing to 11 min.", "r²SCAN single point, 4 runs (spin-polarised): from 2.6 min (16 atoms, 300 k-points) to 29 min (63 atoms, 75 k-points) on 16 vCPUs (Intel Xeon), summing to 40 min.", "r²SCAN single point (16 atoms, 48 k-points, spin-polarised): 2.9 min on 4 vCPUs (Intel Xeon).", "Together these used 14 vCPU-hours.", "Its runs, timed or not, include those on the perfect crystal, but not any shared ones behind its element's energy."]}}